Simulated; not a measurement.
{"formula": "Ca2Pd2Hg", "space_group": "Immm", "property": "electric field gradients and quadrupole couplings", "method": {"name": "r²SCAN", "program": "our DFT code", "known_error": "These runs use's own PAW data, which differ from the ground state's."}, "notes": ["The gradients are for atoms at rest. Vzz is the tensor's principal value of largest size. A coupling is the size of eQVzz/h, for the isotope's tabulated quadrupole moment Q (Stone, IAEA, INDC(NDS)-0833, 2021).", "Spin–orbit coupling is left out, which can move the gradients at and beside Hg. In our tests it moved some heavy elements' by next to nothing, and Bi's in Bi₂Se₃ by over half.", "We haven't compared a gradient at Hg with measurement, so the known error doesn't cover it."], "caution": "Some of these results are doubtful; see the notes after them.", "values": {"sites": {"Ca": {"Vzz_1e21_V_per_m2": -1.85, "asymmetry": 0.9, "isotope": "43Ca", "quadrupole_coupling_size_MHz": 1.83, "highest_NQR_line_MHz": 0.357}, "Pd": {"Vzz_1e21_V_per_m2": 11.3, "asymmetry": 0.63, "isotope": "105Pd", "quadrupole_coupling_size_MHz": 180, "highest_NQR_line_MHz": 50.5}, "Hg": {"Vzz_1e21_V_per_m2": 36.8, "asymmetry": 0.56, "Vzz_axis": "along c", "isotope": "201Hg", "quadrupole_coupling_size_MHz": 345, "highest_NQR_line_MHz": 181}}}, "structure": {"cell": {"a": 4.511, "b": 5.877, "c": 8.494}, "sites": [["Ca", "4i", 0, 0, 0.298], ["Pd", "4g", 0, 0.2719, 0], ["Hg", "2b", 0, 0.5, 0.5]], "relaxed_in": "r²SCAN", "starting_structure": "a calculated one, made by putting other elements into a structure from the Materials Project or the Crystallography Open Database and relaxing it with the learned potential PET-OMat"}, "ground_state": {"method": "r²SCAN", "program": "our DFT code", "energy_above_hull_meV_per_atom": 0, "magnetic_order": "none"}, "notes_on_the_results": {"notes": ["The gradient at Pd is what is left of large parts that cancel. In our repeats of gradients over 0.3 × 10²¹ V/m² that passed our other checks, our DFT code's and VASP's sizes differed by over a quarter at 3 of 36 sites of Pd.", "At Ca and Pd, a coarser mesh of k-points may change the gradient by up to a quarter, or by 0.04 × 10²¹ V/m² where it is small.", "Where the asymmetry is near 1, Vzz's sign and axis say little."]}, "run_times": {"this_property": ["Our DFT code, r²SCAN single point with electric field gradients (5 atoms, 3,456 k-points): 95 s on 4 vCPUs (Intel Xeon).", "Our DFT code, r²SCAN single point with electric field gradients on a coarser k-mesh as a check (5 atoms, 1,728 k-points): 50 s on 4 vCPUs (Intel Xeon).", "Together these used 9.7 vCPU-minutes."]}}